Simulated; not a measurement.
{"formula": "CePH", "space_group": "P6_3/mmc", "property": "band gap", "method": {"name": "HSE06, without phonons or spin–orbit coupling, but for the values that name the coupling", "program": "dft", "known_error": "In our three tests on gaps that end in an empty f level, HSE06 without spin–orbit coupling lay 0 to 1.1 eV above the measured optical gap."}, "notes": ["The remaining notes are on the crystal's structure and ground state.", "r²SCAN leaves the 4f electron of trivalent Ce at the Fermi level, which can make an insulator a metal. A partly filled 4f shell has several states in r²SCAN, and a calculation can end in one that is up to 0.1 eV per atom above the lowest."], "caution": "The crystal's structure or ground state is in some doubt; see the notes after the results.", "values": {"band_gap_eV": 0.85, "gap_type": "direct", "valence_top_at": "Γ", "conduction_bottom_at": "Γ", "least_direct_gap_eV": 0.85, "band_gap_with_spin_orbit_eV": 0.84}, "structure": {"cell": {"a": 3.935, "c": 7.253}, "sites": [["Ce", "2c", "1/3", "2/3", 0.25], ["P", "2a", 0, 0, 0], ["H", "2d", "1/3", "2/3", 0.75]], "relaxed_in": "r²SCAN", "starting_structure": "a calculated one, made by putting other elements into a structure from the Materials Project or the Crystallography Open Database and relaxing it with the learned potential PET-OMat"}, "ground_state": {"method": "r²SCAN", "program": "dft", "energy_above_hull_meV_per_atom": 53, "band_gap_eV": 0.65, "magnetic_order": "none"}, "notes_on_the_results": {"notes": ["The gap with spin–orbit coupling is HSE06's, less the 0.01 eV that the coupling takes from the gap in r²SCAN on this structure.", "The remaining notes are on the crystal's structure and ground state.", "Its Ce comes out tetravalent, with no moment, which is doubtful in a compound without N, O, F or Cl: in our tests Ce was trivalent in all 30 such compounds that had a gap and a measured structure, though most of their formulas ask for that. So the real crystal, if it exists, may have moments on Ce, and then a narrower gap or none, whatever the method's usual error."]}, "run_times": {"this_property": ["HSE06 single point with band energies (6 atoms, 196 k-points, bands at 5 k-points): 32 s on 16 vCPUs (AMD EPYC).", "HSE06 single point (6 atoms, 196 k-points): 24 s on 16 vCPUs (AMD EPYC).", "r²SCAN+SOC single point with band energies (6 atoms, 196 k-points, with a search for the band edges over many further k-points): 6 s on 16 vCPUs (Intel Xeon).", "Together these used 17 vCPU-minutes.", "Of these, the runs added for a study of the band edges with spin–orbit coupling (methods run: r²SCAN+SOC) used 96 vCPU-seconds.", "A calculation may also rest on runs that weren't added for it."]}}